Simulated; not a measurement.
{"formula": "Si2H6S", "space_group": "Pbcn", "property": "band gap", "method": {"name": "HSE06, without phonons or spin–orbit coupling, but for the values that name the coupling", "program": "dft", "known_error": "In our tests on crystals of molecules or rare-gas atoms, HSE06's gap was 2 to 4.6 eV narrower than our G₀W₀'s and 3.8 narrower than one measured band gap, though 0.3 above one edge of absorption."}, "values": {"band_gap_eV": 5.61, "gap_type": "direct", "valence_top_at": "Γ", "conduction_bottom_at": "Γ", "least_direct_gap_eV": 5.61, "band_gap_with_spin_orbit_eV": 5.61}, "structure": {"cell": {"a": 7.829, "b": 14.474, "c": 8.618}, "sites": [["Si", "8d", 0.0773, 0.2178, 0.0095], ["Si", "8d", 0.2428, 0.4715, 0.4017], ["H", "8d", 0.0904, 0.1701, 0.4977], ["H", "8d", 0.0765, 0.0042, 0.8715], ["H", "8d", 0.0752, 0.2947, 0.1221], ["H", "8d", 0.1416, 0.4469, 0.9487], ["H", "8d", 0.1277, 0.2492, 0.8523], ["H", "8d", 0.1682, 0.4265, 0.2628], ["S", "8d", 0.2325, 0.377, 0.5946]], "relaxed_in": "r²SCAN+rVV10", "starting_structure": "a measured one from the Crystallography Open Database"}, "ground_state": {"method": "r²SCAN+rVV10", "program": "dft", "energy_above_hull_meV_per_atom": 0, "band_gap_eV": 4.9, "magnetic_order": "none"}, "notes_on_the_results": {"notes": ["Spin–orbit coupling doesn't change the gap in r²SCAN on this structure, and so is taken not to change HSE06's.", "The remaining notes are on the crystal's structure and ground state.", "Its volume ends 6% smaller than in the measured structure from which it began. The calculation leaves out thermal and zero-point expansion."]}, "run_times": {"this_property": ["HSE06 single point with band energies (72 atoms, 8 k-points, bands at 4 k-points): 26 s on 32 vCPUs (AMD EPYC).", "r²SCAN single point, 2 runs (72 atoms): 8 s (12 k-points) and 17 s (48 k-points) on 16 vCPUs (AMD EPYC).", "r²SCAN single point with band energies, 3 runs (72 atoms, 12 k-points): from 9 s (bands at 8 k-points) to 25 s (bands at 50 k-points) on 16 vCPUs (AMD EPYC), summing to 51 s.", "r²SCAN+SOC single point with band energies (72 atoms, 12 k-points, with a search for the band edges over many further k-points): 25 s on 16 vCPUs (AMD EPYC).", "Together these used 41 vCPU-minutes.", "Of these, the runs added for a study of the band edges with spin–orbit coupling (methods run: r²SCAN, r²SCAN+SOC) used 27 vCPU-minutes.", "A calculation may also rest on runs that weren't added for it."]}}